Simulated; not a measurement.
{"formula": "Rh2FeSn", "space_group": "I4/mmm", "property": "relaxed structure and ground state", "method": {"name": "r²SCAN", "program": "dft", "spin_orbit_shift_from": {"band gap": "r²SCAN+SOC", "formation energy": "r²SCAN+SOC"}, "in_general": "The crystal is relaxed with density functional theory in a plane-wave PAW code, using r²SCAN, a meta-GGA functional, with spin. DFT starts from a learned potential's guess (PET-MAD or PET-OMat) where that lies near the starting structure, and from the starting structure too where the guess goes far. A few collinear magnetic orders are tried wherever a moment survives, and the relaxation keeps the starting symmetry unless such an order lowers it. All this is at 0 K, for perfectly ordered crystals, without zero-point energy, spin–orbit coupling, a Hubbard U or long-range dispersion forces.", "caveats": ["Grey tin, the reference for Sn, really lies about 0.02 eV per atom below white tin, the metal (Mehl et al., arXiv:2010.07168), and r²SCAN makes that 0.13. So a metal's formation energy can be about 0.1 eV too high for each Sn atom, as our fit to measured intermetallics also finds, with a wide scatter. That changes its energy above competing phases only as far as elemental Sn is one of those competing phases.", "In our tests r²SCAN made most magnetic metals' net moments too large, a few by over half. A weak moment can be several times too large, and even a large one may not be real.", "r²SCAN puts the magnetic metals Cr, Fe and Co too low in energy beside many of their compounds, so one that has been made can seem unstable, most of all where that element is among its competing phases. In our tests, the formation energies of CoSb, Co₂P, Zr₂Co, HfCo₂, FeGe, FeSi and Cr₃Si lay about 0.1 to 0.2 eV per atom above measured ones, but those of Pt's alloys with Cr or Fe (CrPt₃, FePt, FePt₃ and Fe₃Pt) lay about as far below."]}, "notes": ["r²SCAN puts the magnetic metals Cr, Fe and Co too low in energy beside many of their compounds, so one that has been made can seem unstable, most of all where that element is among its competing phases. In our tests, the formation energies of CoSb, Co₂P, Zr₂Co, HfCo₂, FeGe, FeSi and Cr₃Si lay about 0.1 to 0.2 eV per atom above measured ones, but those of Pt's alloys with Cr or Fe (CrPt₃, FePt, FePt₃ and Fe₃Pt) lay about as far below. Grey tin, the reference for Sn, really lies about 0.02 eV per atom below white tin, the metal (Mehl et al., arXiv:2010.07168), and r²SCAN makes that 0.13. So a metal's formation energy can be about 0.1 eV too high for each Sn atom, as our fit to measured intermetallics also finds, with a wide scatter. That changes its energy above competing phases only as far as elemental Sn is one of those competing phases.", "In our tests r²SCAN made most magnetic metals' net moments too large, a few by over half. A weak moment can be several times too large, and even a large one may not be real."], "values": {"volume_Å3_per_atom": 14.93, "density_g_per_cm3": 10.57, "formation_energy_eV_per_atom": -0.383, "cohesive_energy_eV_per_atom": 5.09, "band_gap_eV": 0.0, "formation_energy_with_spin_orbit_eV_per_atom": -0.379, "band_gap_with_spin_orbit_eV": 0.0, "magnetic_order": "ferromagnetic", "net_spin_moment_μB_per_formula_unit": 4.13, "largest_atomic_spin_moment_μB": 3.38}, "structure": {"cell": {"a": 4.134, "c": 6.99}, "sites": [["Rh", "4d", 0, 0.5, 0.25], ["Fe", "2a", 0, 0, 0], ["Sn", "2b", 0, 0, 0.5]], "relaxed_in": "r²SCAN", "starting_structure": "a calculated one from the Materials Project", "before_relaxation": {"space_group": "I4/mmm", "cell": {"a": 4.131, "c": 7.022}, "sites": [["Rh", "4d", 0, 0.5, 0.25], ["Fe", "2a", 0, 0, 0], ["Sn", "2b", 0, 0, 0.5]]}}, "notes_on_the_results": {"notes": ["Relaxed Rh₂FeSn: space group I4/mmm, 4 atoms in the primitive cell, 14.93 Å³ per atom, 10.57 g/cm³", "Neighbours: Rh has 4 Fe at 2.71 Å, 4 Sn at 2.71 Å and 4 Rh at 2.92 Å [cuboctahedron]. Fe has 8 Rh at 2.71 Å and 4 Sn at 2.92 Å [cuboctahedron]. Sn has 8 Rh at 2.71 Å and 4 Fe at 2.92 Å [cuboctahedron].", "Formation energy: −0.383 eV per atom, from fcc Rh (space group Fm-3m), ferromagnetic bcc Fe (space group Im-3m) and grey Sn (space group Fd-3m).", "Magnetism: ferromagnetic, with a net moment of 4.13 μB per formula unit (μ₀M = 0.806 T). The moments within atomic spheres, whose radii are about 0.4 of each atom's shortest bond and so grow with it, are Rh 0.43, Fe 3.38 μB.", "This is the lowest state found from ten collinear starts. On the structure relaxed from parallel spins, rougher runs with fewer k-points give the states these energies in meV per Fe, by the share of Fe–Fe pairs that are opposed: parallel, 0; none at 4.13 Å, half at 4.56 Å and all at 7.00 Å, +60; half at 4.13 Å, 1/4 at 4.56 Å and none at 7.00 Å, +84; all at 4.13 Å, half at 4.56 Å and all at 7.00 Å, +104. With each relaxed and with the full k-points, the best other state of short period (all at 4.13 Å, half at 4.56 Å and none at 7.00 Å) lies 127 meV per Fe higher. An order that turns over less often, as with two layers up and two down, or unevenly, as with one spin in four, lies closer to parallel spins, at +59 meV per Fe with the full k-points, but isn't counted as the best other state. At least one more order whose period is longer than the shortest in its direction lies closer too, and isn't counted either. The list leaves out further states, from +131 up.", "Band gap (r²SCAN): none, so it is a metal. The density of states at the Fermi level, averaged over about 0.1 eV, is 0.26 per eV per atom. Its spin polarisation is 8%, in favour of the minority spin.", "In r²SCAN it is a metal with spin–orbit coupling and without it. The coupling raises the density of states at the Fermi level by 0.01 per eV per atom, to 0.27.", "Spin moments in μB with the coupling (and without it, on the same k-mesh), started from the ground state's own along c: Rh 0.43 (0.43), Fe 3.38 (3.38), net 4.12 (4.13) per formula unit. Orbital moments aren't counted.", "In r²SCAN the coupling raises the formation energy by 0.004 eV per atom, to −0.379."]}, "run_times": {"this_calculation": ["r²SCAN single point, 10 runs: from 4 s (4 atoms, 144 k-points, spin-polarised) to 25 s (8 atoms, 300 k-points, spin-polarised, light settings) on 4 vCPUs, summing to 2.6 min.", "r²SCAN single point, 5 runs (spin-polarised): from 6 s (16 atoms, 144 k-points, light settings) to 17 s (16 atoms, 392 k-points) on 16 vCPUs, summing to 58 s.", "r²SCAN relaxation, 2 runs (4 atoms, spin-polarised): 17 s (600 k-points, 5 steps) and 52 s (3,456 k-points, 4 steps) on 4 vCPUs (Intel Xeon Platinum 8488C).", "r²SCAN relaxation, 4 runs (spin-polarised): from 8 s (8 atoms, 320 k-points, 5 steps) to 20 s (16 atoms, 243 k-points, 4 steps) on 16 vCPUs, summing to 62 s.", "r²SCAN single point (4 atoms, 600 k-points, spin-polarised, light settings): 20 s on 4 vCPUs (Intel Xeon).", "r²SCAN single point with band energies (4 atoms, 3,456 k-points, bands at 301 k-points, spin-polarised): 51 s on 4 vCPUs (Intel Xeon Platinum 8488C).", "r²SCAN single point with density of states (4 atoms, 14×14×14 k-mesh, spin-polarised): 22 s on 4 vCPUs (Intel Xeon 6975P-C).", "r²SCAN+SOC single point with density of states (4 atoms, 14×14×14 k-mesh): 3.0 min on 4 vCPUs (AMD EPYC 9R45).", "Together these used 65 vCPU-minutes."]}}